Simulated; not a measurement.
{"formula": "Li3Sr2US6", "space_group": "C2/m", "property": "effective masses", "method": {"name": "r²SCAN without spin–orbit coupling or phonons, as the bare bands' conductivity masses, averaged over each edge's carriers at 300 K", "program": "The DFT code and BoltzTraP2 26.3.1"}, "notes": ["A carrier's mass is the harmonic mean over directions.", "The distance to the next band is the least at one k-point, among the states within 0.1 eV of the edge.", "The moments are held in their order, which a real crystal may have lost at 300 K. Another order, even of nearly the same energy, can halve or double a heavy mass.", "Values are capped at 50 mₑ. A heavier mass is only rough, and the interpolation's noise can make it far too light.", "In reality an actinide's 5f bands are much changed by spin–orbit coupling and by correlation, which are left out, so the figures for any edge that is made of them are only a rough guide.", "The remaining notes are on the crystal's structure and ground state.", "A partly filled 5f shell has several states in r²SCAN, and a calculation can end in one that is up to 0.1 eV per atom above the lowest, with another gap and another ranking of the magnetic orders.", "The ground state's moments on uranium are the spins alone, without the orbital moments that spin–orbit coupling brings. The real moments on uranium, and their order, may be quite different, or they may vanish.", "r²SCAN puts the filled 5f levels of uranium too high and the empty ones too low, so the real gap may be much wider than r²SCAN's.", "With spin–orbit coupling a gap in r²SCAN is usually too narrow, so it needn't be nearer the real one than the gap without.", "r²SCAN can choose the wrong magnetic order, or give one to a crystal that really has none."], "caution": "Some of these results are doubtful; see the notes after them.", "values": {"electron_mass_mₑ": 11, "electron_masses_by_direction_mₑ": {"along a": 5.2, "along b": 11, "normal to the ab plane": "over 50"}, "electron_density_of_states_mass_mₑ": 14, "effective_density_of_conduction_states_at_300_K_per_cm3": 1.3e+21, "distance_to_the_next_conduction_band_of_its_spin_eV": 0.0, "hole_mass_mₑ": "over 50", "hole_masses_by_direction_mₑ": {"at 3° from a": "over 50", "along b": "over 50", "at 3° from the normal to the ab plane": "over 50"}, "hole_density_of_states_mass_mₑ": 24, "effective_density_of_valence_states_at_300_K_per_cm3": 2.9e+21, "distance_to_the_next_valence_band_of_its_spin_eV": 0.53}, "structure": {"cell": {"a": 7.02, "b": 12.713, "c": 6.521, "beta": 108.83}, "sites": [["Li", "2a", 0, 0, 0], ["Li", "4g", 0, 0.3768, 0], ["Sr", "4h", 0, 0.1717, 0.5], ["U", "2d", 0, 0.5, 0.5], ["S", "4i", 0.2623, 0, 0.7418], ["S", "8j", 0.2222, 0.3542, 0.7543]], "relaxed_in": "r²SCAN", "starting_structure": "a calculated one from the Alexandria database"}, "ground_state": {"method": "r²SCAN", "program": "dft", "energy_above_hull_meV_per_atom": 16, "magnetic_order": "antiferromagnetic"}, "notes_on_the_results": {"notes": ["Electrons: 5.22 mₑ along a, 11.2 along b and 320 normal to the ab plane, with a harmonic mean of 10.6. Their density-of-states mass, with all bands and valleys, is 13.8 mₑ. At the edge's own wavevector, the next band of its spin lies 0.11 eV higher. Among the states within 0.1 eV of the edge, that vertical distance falls to zero.", "Holes: 730 mₑ at 3° from a, 1400 along b and 4800 at 3° from the normal to the ab plane, with a harmonic mean of 1300. Their density-of-states mass, with all bands and valleys, is 23.5 mₑ. At the edge's own wavevector, the next band of its spin lies 0.71 eV lower. Among the states within 0.1 eV of the edge, that vertical distance falls to about 0.53 eV.", "The gap of these bands, 1.53 eV, is well under HSE06's, 2.88, so their edges may be other states than the real ones, or have other shapes.", "The magnetic cell is twice as large as the crystal's primitive cell. That folds the bands, so the next band can be the same one, brought from another wavevector."], "on_the_method": {"known_error": "We have no test on magnets or on bands as narrow as its electrons' and holes', whose masses depend strongly on the functional, and whose real carriers often hop as small polarons."}}, "run_times": {"this_property": ["r²SCAN single point with band energies, 6 runs (24 atoms, 80 k-points, spin-polarised): from 16 s (bands at 1 k-point) to 99 s (bands at 320 k-points) on 16 vCPUs, summing to 4.0 min.", "BoltzTraP2, band interpolation and Boltzmann transport (24 atoms, 20 bands, 275 irreducible k-points): 5 s on 4 vCPUs (AMD EPYC).", "Together these used 64 vCPU-minutes."]}}